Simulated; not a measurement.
{"formula": "Ca5Si2N6", "space_group": "C2/c", "property": "effective masses", "method": {"name": "r²SCAN without spin–orbit coupling or phonons, as the bare bands' conductivity masses, averaged over each edge's carriers at 300 K", "program": "The DFT code and BoltzTraP2 26.3.1", "known_error": "In our tests against HSE06 with spin–orbit coupling, r²SCAN's mean masses were 8% off for the electrons of 12 semiconductors and 13% off for the holes of nine, which were mostly too light."}, "notes": ["A carrier's mass is the harmonic mean over directions.", "The distance to the next band is the least at one k-point, among the states within 0.1 eV of the edge.", "Coordinates of k are in the reciprocal axes of the conventional cell.", "The remaining notes are on the crystal's structure and ground state.", "The gap in r²SCAN is typically 20 to 30% too narrow, by our tests."], "structure": {"cell": {"a": 9.788, "b": 6.029, "c": 12.696, "beta": 100.24}, "sites": [["Ca", "4e", 0, 0.119, 0.25], ["Ca", "8f", 0.0646, 0.2399, 0.9989], ["Ca", "8f", 0.1534, 0.4142, 0.7163], ["Si", "8f", 0.2233, 0.3699, 0.4241], ["N", "8f", 0.0584, 0.4566, 0.3727], ["N", "8f", 0.151, 0.0419, 0.6478], ["N", "8f", 0.2242, 0.0688, 0.4376]], "relaxed_in": "r²SCAN", "starting_structure": "a calculated one from the Materials Project"}, "values": {"electron_mass_mₑ": 0.52, "electron_masses_by_direction_mₑ": {"along b": 0.43, "at 4° from the normal to the bc plane": 0.56, "at 4° from c": 0.6}, "electron_density_of_states_mass_mₑ": 0.5, "effective_density_of_conduction_states_at_300_K_per_cm3": 8.9e+18, "conduction_bottom_at": "Γ", "distance_to_the_next_conduction_band_eV": 0.39, "hole_mass_mₑ": 1.3, "hole_masses_by_direction_mₑ": {"at 8° from a": 0.62, "at 8° from the normal to the ab plane": 1.6, "along b": 6.0}, "hole_density_of_states_mass_mₑ": 1.9, "effective_density_of_valence_states_at_300_K_per_cm3": 6.5e+19, "valence_top_at": "zone-boundary point k = (1, 0, 0)", "distance_to_the_next_valence_band_eV": 0.11}, "ground_state": {"method": "r²SCAN", "program": "dft", "energy_above_hull_meV_per_atom": 0, "magnetic_order": "none"}, "run_times": {"this_property": ["r²SCAN single point with band energies, 6 runs (26 atoms, 30 k-points): from 9 s (bands at 17 k-points) to 40 s (bands at 320 k-points) on 16 vCPUs (AMD EPYC), summing to 2.6 min.", "BoltzTraP2, band interpolation and Boltzmann transport (26 atoms, 6 bands, 554 irreducible k-points): 13 s on 4 vCPUs (AMD EPYC).", "Together these used 43 vCPU-minutes."]}}